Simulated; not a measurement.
{"formula": "BaMgGeS4", "space_group": "Fdd2", "property": "relaxed structure and formation energy", "method": {"name": "r²SCAN+rVV10", "program": "dft"}, "notes": ["A learned potential took the relaxation's first steps, and DFT finished it. No distortion of lower symmetry was looked for, except any that an order of spins or orbitals brings, so the crystal may be unstable against one.", "The hull is built from a list of measured and predicted phases of these elements, in the same method. Most of those were relaxed by a learned potential and then loosely by DFT, which in a few left the potential's cell as it was.", "A label such as Ba1 counts that element's sites, in the structure's order.", "The formation energy is relative to bcc Ba, hcp Mg, diamond Ge and orthorhombic S₈.", "Our list of phases has no other structure of this formula, so none was compared.", "The gap in r²SCAN+rVV10 is typically 20 to 30% too narrow, by our tests."], "structure": {"cell": {"a": 21.175, "b": 21.765, "c": 12.59}, "sites": [["Ba", "8a", 0, 0, 0], ["Ba", "8a", 0, 0, 0.4906], ["Ba", "16b", 0.0033, 0.2485, 0.9954], ["Mg", "16b", 0.0764, 0.3745, 0.2832], ["Mg", "16b", 0.1107, 0.3763, 0.7525], ["Ge", "16b", 0.0684, 0.125, 0.206], ["Ge", "16b", 0.1116, 0.1253, 0.7468], ["S", "16b", 0.0257, 0.375, 0.6267], ["S", "16b", 0.032, 0.1239, 0.8596], ["S", "16b", 0.048, 0.1265, 0.3775], ["S", "16b", 0.0514, 0.3753, 0.0968], ["S", "16b", 0.1171, 0.206, 0.6384], ["S", "16b", 0.1176, 0.0457, 0.6363], ["S", "16b", 0.1195, 0.0441, 0.1404], ["S", "16b", 0.1199, 0.205, 0.1384]], "relaxed_in": "r²SCAN+rVV10", "before_relaxation": {"source": "a guess, made by putting other elements into another crystal's structure, and relaxing or resizing it with learned potentials", "space_group": "Fdd2", "cell": {"a": 21.336, "b": 22.014, "c": 12.659}, "sites": [["Ba", "8a", 0, 0, 0], ["Ba", "8a", 0, 0, 0.4883], ["Ba", "16b", 0.0038, 0.2488, 0.9956], ["Mg", "16b", 0.076, 0.3743, 0.2809], ["Mg", "16b", 0.1094, 0.3767, 0.75], ["Ge", "16b", 0.0697, 0.125, 0.2056], ["Ge", "16b", 0.1105, 0.1255, 0.7441], ["S", "16b", 0.0237, 0.3752, 0.6266], ["S", "16b", 0.0316, 0.1242, 0.8564], ["S", "16b", 0.0498, 0.1267, 0.3763], ["S", "16b", 0.0533, 0.3757, 0.094], ["S", "16b", 0.117, 0.2052, 0.6359], ["S", "16b", 0.1179, 0.0471, 0.6335], ["S", "16b", 0.1203, 0.0452, 0.1394], ["S", "16b", 0.1208, 0.2038, 0.137]]}}, "values": {"formation_energy_eV_per_atom": -1.449, "energy_above_hull_meV_per_atom": 10, "cohesive_energy_eV_per_atom": 4.36, "band_gap_eV": 3.14, "gap_is_direct": true, "least_direct_gap_eV": 3.14, "density_g_per_cm3": 3.32, "volume_Å3_per_atom": 25.9, "magnetic_order": "none", "dimensions_of_bonding": 3, "is_polar": true, "nearest_neighbours_Å": {"Ge–S": 2.2, "Mg–S": 2.4, "Ba–S": 3.2}, "neighbours": {"Ba1, Ba2 and Ba3": "8 S at 3.20 to 3.29 Å", "Mg1 and Mg2": "4 S at 2.40 to 2.49 Å [MgS₄, with angles of 90 to 129°]", "Ge1 and Ge2": "4 S at 2.20 to 2.23 Å [GeS₄ tetrahedron, angles 103 to 118°]", "S1, S2, S3, S4, S5, S6, S7 and S8": "1 Ge at 2.20 to 2.23 Å, 1 Mg at 2.40 to 2.49 Å and 2 Ba at 3.20 to 3.29 Å"}, "shortest_distances_of_other_pairs_Å": {"Mg–Ge": 3.11, "Ba–Ge": 3.97}, "lowest_mixture_of_other_formulas": [{"formula": "Ba2GeS4", "space_group": "P2_1/m", "share_of_atoms": 0.5, "formation_energy_eV_per_atom": -1.738, "structure_is_by_analogy": true}, {"formula": "Mg2GeS4", "space_group": "Pnma", "share_of_atoms": 0.5, "formation_energy_eV_per_atom": -1.181, "structure_is_from": "the Materials Project"}], "energy_above_that_mixture_meV_per_atom": 10}, "notes_on_the_results": {"notes": ["Through its 8 S, each Ba shares edges with 2 Ba, 2 Mg and 2 Ge, and corners with 4 Ba, 4 Mg and 4 Ge. Through its 4 S, each Mg shares edges with 2 Ba and 1 Ge, and corners with 4 Ba and 2 Ge. Through its 4 S, each Ge shares edges with 2 Ba and 1 Mg, and corners with 4 Ba and 2 Mg.", "The Ba₂GeS₄ in the mixture lies 16 meV per atom below a measured form, which is in space group Pnma (COD 1538526).", "The relaxed crystal is itself among the listed phases, one built by analogy with a form of BaCdGeS₄.", "No moments survive from a start with parallel spins.", "The band gap is direct, at Γ."], "on_the_method": {"known_error": "On compounds with a large volume per atom in our tests, it missed measured formation enthalpies by 0.06 eV per atom and volumes by 1.7% on average. Its competing phases and elements may have used any of our builds. Put on one zero, their energies agreed within 0.13 meV per atom in nine of ten, but about one magnetic run in fifty ended in another state."}}, "run_times": {"relaxation_and_ground_state": ["The learned potential PET-MAD, first guess at the structure, which DFT may not use (56 atoms): 17 s on 4 vCPUs (AMD EPYC).", "r²SCAN+rVV10 single point, 2 runs (56 atoms): 25 s (2×2×2 k-mesh, spin-polarised) and 32 s (3×3×3 k-mesh) on 16 vCPUs (AMD EPYC).", "r²SCAN+rVV10 relaxation (56 atoms, 2×2×2 k-mesh, 5 steps): 25 s on 16 vCPUs (AMD EPYC).", "r²SCAN+rVV10 single point with band energies, 2 runs (56 atoms, 2×2×2 k-mesh): 17 s (bands at 4 k-points) and 65 s (bands at 35 k-points) on 16 vCPUs (AMD EPYC).", "Together these used 45 vCPU-minutes."]}}